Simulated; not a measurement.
{"formula": "LaPO4", "space_group": "P2_1/c", "property": "relaxed structure and ground state", "method": {"name": "rVV10", "program": "VASP 6.6.1", "in_general": "The crystal is relaxed with density functional theory in VASP, a plane-wave PAW code, using rVV10, a nonlocal van der Waals functional, with spin. DFT starts from a learned potential's guess (PET-MAD or PET-OMat) where that lies near the starting structure, and from the starting structure too where the guess goes far. A few collinear magnetic orders are tried wherever a moment survives, and the relaxation keeps the starting symmetry unless such an order lowers it. All this is at 0 K, for perfectly ordered crystals, without zero-point energy, spin–orbit coupling or a Hubbard U. VASP gives the energies, forces and stresses, and our own optimiser moves the atoms and the cell, with the stress corrected for the finite cutoff."}, "structure": {"cell": {"a": 6.58, "b": 7.135, "c": 8.364, "beta": 126.66}, "sites": [["La", "4e", 0.1801, 0.1597, 0.281], ["P", "4e", 0.3094, 0.6635, 0.1963], ["O", "4e", 0.118, 0.6681, 0.6193], ["O", "4e", 0.1964, 0.5072, 0.2517], ["O", "4e", 0.3296, 0.6074, 0.026], ["O", "4e", 0.4153, 0.2143, 0.1269]], "relaxed_in": "rVV10", "starting_structure": "a measured one from the Crystallography Open Database", "before_relaxation": {"space_group": "P2_1/c", "cell": {"a": 6.503, "b": 7.071, "c": 8.28, "beta": 126.59}, "sites": [["La", "4e", 0.1809, 0.1603, 0.2815], ["P", "4e", 0.3074, 0.6639, 0.1953], ["O", "4e", 0.1165, 0.6685, 0.6201], ["O", "4e", 0.1974, 0.5077, 0.2497], ["O", "4e", 0.327, 0.6071, 0.0252], ["O", "4e", 0.4176, 0.2168, 0.1277]]}}, "values": {"volume_Å3_per_atom": 13.13, "density_g_per_cm3": 4.93, "formation_energy_eV_per_atom": -3.167, "band_gap_eV": 4.63, "least_direct_gap_eV": 4.63, "magnetic_order": "none"}, "measured": ["Measured at an unlisted temperature: a = 6.503 Å, b = 7.071 Å, c = 8.280 Å and β = 126.59° (Ni et al., American Mineralogist 80, 21, 1995; COD 9001647). The relaxed volume is 3.0% larger. In the measured cell, the relaxed fractional coordinates put every atom within 0.03 Å of its measured place."], "notes_on_the_results": {"notes": ["Relaxed LaPO₄: space group P2_1/c, 24 atoms in the primitive cell, 13.13 Å³ per atom, 4.93 g/cm³", "Neighbours: La has 9 O at 2.50 to 2.83 Å [1 more O at 3.21 Å]. P has 4 O (1 at 1.55, 2 at 1.56 and 1 at 1.57 Å). O1 has 1 P at 1.57 Å and 3 La (1 at 2.61, 1 at 2.69 and 1 at 2.83 Å). O2 has 1 P at 1.56 Å and 2 La at 2.50 and 2.57 Å. O3 has 1 P at 1.56 Å and 2 La at 2.53 and 2.63 Å. O4 has 1 P at 1.55 Å and 2 La at 2.50 and 2.57 Å.", "Formation energy: −3.167 eV per atom, from double hcp La (space group P6_3/mmc), black P (space group Cmce; measured enthalpies start from red P or else from white P, which lies higher) and O₂ molecules.", "Magnetism: no moments survive from a start with parallel spins.", "Band gap (rVV10): 4.63 eV, direct, at the zone-boundary point k = (0.5, 0, 0). The conduction bands are as low at a point near k = (0.32, 0, −0.38), to within 0.01 eV. Here k is in the reciprocal axes of the conventional cell."]}, "run_times": {"this_calculation": ["VASP, rVV10 single point, 2 runs (24 atoms): 1.8 min (16 k-points, spin-polarised, light settings) and 2.5 min (72 k-points) on 32 vCPUs (AMD EPYC).", "The learned potential PET-OMat, finite-difference Hessian to precondition DFT's relaxation (24 atoms): 14 s on 4 vCPUs (AMD EPYC).", "VASP, rVV10 relaxation (24 atoms, 16 k-points, 4 steps): 4.9 min on 32 vCPUs (AMD EPYC).", "VASP, rVV10 single point with band energies (24 atoms, 36 k-points, bands at 126 k-points): 7.2 min on 32 vCPUs (AMD EPYC).", "Together these used 8.8 vCPU-hours."]}}